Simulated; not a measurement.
{"formula": "Mg4SiS6", "space_group": "Cc", "property": "Bader charges", "method": {"name": "r²SCAN, with Bader's analysis of the density", "program": "our DFT code", "known_error": "In our tests on over 100 crystals, our DFT code's and VASP's mean charges of an element differed by 0.01 e in the median, and by about 0.3 e at most, in perchlorates, where our DFT code's match a calculation with all the electrons."}, "notes": ["Sites are numbered by element in the order of the structure's list, and are given only where an element's atoms differ by 0.05 e or more.", "A Bader charge is not an oxidation state: in a salt it's usually smaller, and in an alloy it also counts how the atoms share the space.", "Our own script averages the atoms' charges, and gives any maximum of the density on a bond between two like atoms of a non-metal or metalloid to those atoms.", "The remaining notes are on the crystal's structure and ground state.", "The gap in r²SCAN is typically 20 to 30% too narrow, by our tests."], "values": {"mean_charges_e": {"Mg": 1.69, "Si": 2.74, "S": -1.58}, "charges_of_unlike_sites_e": {"S1": -1.54, "S2": -1.53, "S3": -1.55, "S4": -1.66, "S5": -1.53, "S6": -1.66}, "mean_basin_volumes_Å3": {"Mg": 6.4, "Si": 5.2, "S": 34.4}}, "structure": {"cell": {"a": 12.115, "b": 6.878, "c": 12.183, "beta": 110.7}, "sites": [["Mg", "4a", 0, 0.0857, 0], ["Mg", "4a", 0.1338, 0.3139, 0.3487], ["Mg", "4a", 0.3211, 0.385, 0.6918], ["Mg", "4a", 0.3477, 0.1105, 0.0028], ["Si", "4a", 0.0698, 0.2233, 0.7528], ["S", "4a", 0.1182, 0.472, 0.6771], ["S", "4a", 0.1373, 0.032, 0.206], ["S", "4a", 0.1434, 0.2693, 0.9368], ["S", "4a", 0.3236, 0.2433, 0.5073], ["S", "4a", 0.3843, 0.2693, 0.1959], ["S", "4a", 0.4514, 0.277, 0.8871]], "relaxed_in": "r²SCAN", "starting_structure": "a calculated one from the Alexandria database"}, "ground_state": {"method": "r²SCAN", "program": "our DFT code", "energy_above_hull_meV_per_atom": 44, "magnetic_order": "none"}, "run_times": {"this_property": ["Our DFT code, r²SCAN single point with Bader charges (22 atoms, 100 k-points): 20 s on 16 vCPUs (AMD EPYC)."]}}